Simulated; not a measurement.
{"formula": "Nb5Si4", "space_group": "P6_3/mcm", "property": "Bader charges", "method": {"name": "r²SCAN, with Bader's analysis of the density", "program": "our DFT code", "known_error": "In our tests on over 100 crystals, our DFT code's and VASP's mean charges of an element differed by 0.01 e in the median, and by about 0.3 e at most, in perchlorates, where our DFT code's match a calculation with all the electrons."}, "notes": ["Sites are numbered by element in the order of the structure's list, and are given only where an element's atoms differ by 0.05 e or more.", "A Bader charge is not an oxidation state: in a salt it's usually smaller, and in an alloy it also counts how the atoms share the space.", "Our own script averages the atoms' charges, and gives any maximum of the density on a bond between two like atoms of a non-metal or metalloid to those atoms.", "Electrons between the atoms, as in an electride, count as an atom's unless the density has a maximum there."], "values": {"mean_charges_e": {"Nb": 0.83, "Si": -1.04}, "charges_of_unlike_sites_e": {"Nb1": 0.79, "Nb2": 0.86, "Si1": -0.77, "Si2": -1.13}, "mean_basin_volumes_Å3": {"Nb": 14.5, "Si": 17.2}}, "structure": {"cell": {"a": 7.824, "c": 5.32}, "sites": [["Nb", "4d", "1/3", "2/3", 0], ["Nb", "6g", 0.271, 0, 0.25], ["Si", "2b", 0, 0, 0], ["Si", "6g", 0.6027, 0, 0.25]], "relaxed_in": "r²SCAN", "starting_structure": "a calculated one from the Open Quantum Materials Database"}, "ground_state": {"method": "r²SCAN", "program": "our DFT code", "energy_above_hull_meV_per_atom": 70, "magnetic_order": "none"}, "run_times": {"this_property": ["Our DFT code, r²SCAN single point with Bader charges (18 atoms, 490 k-points): 15 s on 16 vCPUs (AMD EPYC)."]}}